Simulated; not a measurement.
{"formula": "Mg14CdZnO16", "space_group": "P4/mmm", "property": "electronic permittivity and Born charges", "method": {"name": "HSE06 perturbation theory, with the ions held, on the structure from r²SCAN", "program": "dft", "known_error": "In our tests of HSE06 on 19 crystals without moments, the electronic permittivity was typically 2% from the measured one, and at worst 35% too low."}, "notes": ["Those differ slightly, which adds to the error of any difference between the runs, and can by itself fail a check.", "The indices and the reflectance, at normal incidence, hold well below the gap and above the vibrations, and the polarisability is by Clausius and Mossotti's relation. A single permittivity is a mean over directions, and the single index and the reflectance follow from the mean electronic permittivity. The principal indices are listed lowest first, and the birefringence is their spread.", "Tensors have x along a and y in the plane of a and b, and a Born tensor is that of the atom at its site's listed position, with a row for each direction of the field. An element's sites are numbered in the structure's order.", "The structure's stability wasn't tested in HSE06.", "The remaining notes are on the crystal's structure and ground state.", "The gap in r²SCAN is typically 20 to 30% too narrow, by our tests."], "caution": "Some of these results are doubtful; see the notes after them.", "structure": {"cell": {"a": 8.503, "c": 4.259}, "sites": [["Mg", "2e", 0, 0.5, 0.5], ["Mg", "4k", 0.2526, 0.2526, 0.5], ["Mg", "4l", 0.2554, 0, 0], ["Mg", "4n", 0.2507, 0.5, 0], ["Cd", "1b", 0, 0, 0.5], ["Zn", "1d", 0.5, 0.5, 0.5], ["O", "1a", 0, 0, 0], ["O", "1c", 0.5, 0.5, 0], ["O", "2f", 0, 0.5, 0], ["O", "4j", 0.2499, 0.2499, 0], ["O", "4m", 0.265, 0, 0.5], ["O", "4o", 0.2495, 0.5, 0.5]], "relaxed_in": "r²SCAN", "starting_structure": "a calculated one from the Materials Project"}, "values": {"electronic_permittivity": 3.17, "refractive_index": 1.78, "principal_refractive_indices": [1.776, 1.776, 1.789], "birefringence": 0.013, "reflectance_below_the_gap": 0.079, "electronic_polarisability_Å3_per_formula_unit": 30.9, "electronic_permittivity_tensor": [[3.16, 0, 0], [0, 3.16, 0], [0, 0, 3.2]], "born_charges_e": [{"site": "Mg1", "mean": 2.06, "tensor": [[2.11, 0, 0], [0, 2.09, 0], [0, 0, 1.98]]}, {"site": "Mg2", "mean": 2.02, "tensor": [[2.03, 0.11, 0], [0.11, 2.03, 0], [0, 0, 2.0]]}, {"site": "Mg3", "mean": 2.02, "tensor": [[2.04, 0, 0], [0, 1.98, 0], [0, 0, 2.04]]}, {"site": "Mg4", "mean": 2.03}, {"site": "Cd", "mean": 2.19, "tensor": [[2.14, 0, 0], [0, 2.14, 0], [0, 0, 2.3]]}, {"site": "Zn", "mean": 2.26, "tensor": [[2.21, 0, 0], [0, 2.21, 0], [0, 0, 2.36]]}, {"site": "O1", "mean": -2.06, "tensor": [[-1.88, 0, 0], [0, -1.88, 0], [0, 0, -2.41]]}, {"site": "O2", "mean": -2.1, "tensor": [[-1.92, 0, 0], [0, -1.92, 0], [0, 0, -2.46]]}, {"site": "O3", "mean": -2.05, "tensor": [[-2.05, 0, 0], [0, -2.08, 0], [0, 0, -2.02]]}, {"site": "O4", "mean": -2.01, "tensor": [[-2.01, -0.05, 0], [-0.05, -2.01, 0], [0, 0, -2.01]]}, {"site": "O5", "mean": -2.06, "tensor": [[-2.23, 0, 0], [0, -1.97, 0], [0, 0, -1.99]]}, {"site": "O6", "mean": -2.07, "tensor": [[-2.23, 0, 0], [0, -2.0, 0], [0, 0, -1.99]]}]}, "ground_state": {"method": "r²SCAN", "program": "dft", "energy_above_hull_meV_per_atom": 37, "magnetic_order": "none"}, "notes_on_the_results": {"notes": ["The field's k-mesh was a little too coarse. So HSE06's response is corrected by two thirds of the change that r²SCAN shows from that mesh to a converged one, since HSE06's electronic permittivity changed by about that share in our tests. Uncorrected, the mean electronic permittivity is 3.15."]}, "run_times": {"this_property": ["HSE06 single point (32 atoms, 8 k-points): 8 s on 16 vCPUs (AMD EPYC).", "HSE06 DFPT permittivity and Born charges with their ground state (32 atoms, 8 k-points): 8.8 min on 16 vCPUs (Intel Xeon).", "r²SCAN DFPT permittivity and Born charges with their ground state (32 atoms, 8 k-points): 2.8 min on 4 vCPUs (Intel Xeon).", "r²SCAN DFPT permittivity and Born charges with their ground state (32 atoms, 32 k-points, further k-points of its own for the field's response): 24 s on 16 vCPUs (AMD EPYC).", "Together these used 2.7 vCPU-hours."]}}